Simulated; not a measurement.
{"formula": "Ca2B6O11", "space_group": "P2_1/c", "property": "point defect", "of": {"defect": "Cl on O's site", "site": ["O", "4e", 0.1142, 0.6351, 0.0287]}, "method": {"name": "r²SCAN supercell at one k-point, searched from several starting structures in PBEsol, corrected for its size, and set against HSE06's band edges", "program": "VASP 6.6.1, with our DFT code for the band edges and the permittivity, and pydefect 0.10.1 for the correction"}, "notes": ["Only the nearest neighbours are listed, so longer bonds may be left out.", "The remaining notes are on the crystal's structure and ground state.", "The gap in r²SCAN is typically 20 to 30% too narrow, by our tests."], "caution": "Some of these results are doubtful; see the notes after them.", "values": {"stable_charges": null, "transition_levels": null, "formation_energy_with_fermi_level_at_valence_band_top_eV": null, "formation_energy_with_fermi_level_in_mid_gap_eV": null}, "structure": {"cell": {"a": 8.568, "b": 10.724, "c": 8.631, "beta": 111.31}, "sites": [["Ca", "4e", 0.0251, 0.0085, 0.2814], ["Ca", "4e", 0.4157, 0.1615, 0.6406], ["B", "4e", 0.0092, 0.2495, 0.9881], ["B", "4e", 0.196, 0.237, 0.3073], ["B", "4e", 0.24, 0.6157, 0.6212], ["B", "4e", 0.2852, 0.6554, 0.1006], ["B", "4e", 0.287, 0.0635, 0.9599], ["B", "4e", 0.4163, 0.08, 0.267], ["O", "4e", 0.0709, 0.1988, 0.1543], ["O", "4e", 0.0803, 0.6527, 0.6261], ["O", "4e", 0.1142, 0.6351, 0.0287], ["O", "4e", 0.1437, 0.195, 0.4448], ["O", "4e", 0.2199, 0.5506, 0.463], ["O", "4e", 0.2239, 0.1241, 0.8075], ["O", "4e", 0.326, 0.5352, 0.7647], ["O", "4e", 0.3458, 0.7264, 0.6376], ["O", "4e", 0.362, 0.1803, 0.3462], ["O", "4e", 0.3983, 0.5582, 0.1378], ["O", "4e", 0.3997, 0.1189, 0.0959]], "relaxed_in": "r²SCAN", "starting_structure": "a calculated one from the Materials Project"}, "ground_state": {"method": "r²SCAN", "program": "our DFT code", "energy_above_hull_meV_per_atom": 0, "magnetic_order": "none"}, "notes_on_the_results": {"notes": ["Charges from +1 to −3 were calculated, in a supercell of 76 atoms whose images lie 8.6 Å apart. There, at one mean-value k-point, away from Γ, VASP relaxed 22 defect structures with PBEsol, and then, with r²SCAN, the best at each charge that the defect held. A relaxation stops, often at its first step in the second functional, once it is predicted to gain under 4 meV more in the first or 8 meV in the second, and that gain is counted. One that runs out of steps may have up to 50 meV left. The size correction (after Kumagai and Oba) uses a static permittivity of 6.6 to 7.3 by axis. Of three sites it is on the one that is lowest at a charge of +1, by 0.34 and 0.34 eV in PBEsol. Its other charges were started only there, and on another site its levels may differ. Of the eleven sites that O has, only three were calculated.", "The band edges are HSE06's, by our DFT code, 7.5 eV apart. Aligned by the mean electrostatic potential, HSE06's valence-band top lies 0.86 eV below r²SCAN's, and its conduction-band bottom 0.35 eV above r²SCAN's, whose gap is 6.31 eV with the supercell's settings. Unless it is said below, a deep level stays put while those edges move, so its depth changes by that edge's shift.", "The defect's levels aren't settled, since at a charge of −3 the whole cell rearranged. Started from the same rearrangement, the perfect supercell gains nothing that matters in PBEsol, so the rearrangement is the defect's own, and reaches too far for this cell.", "The study goes on without counting those runs of the defect, so none of the numbers below is settled. As the Fermi level rises through the gap, the defect's charge goes from +1 to −1, then −2, then −3. (+1/−1) lies 5.12 eV above the valence-band top and 2.40 eV below the conduction-band bottom. It takes more than one electron at once, but there the charge 0 lies 0.05 eV higher, so near that a negative U isn't shown. (−1/−2) lies 6.28 eV above the valence-band top and 1.24 eV below the conduction-band bottom. (−2/−3) lies 6.94 eV above the valence-band top and 0.58 eV below the conduction-band bottom. A missing state could only deepen the donor level.", "At a charge of +1, it has 2 B at 1.78 to 2.50 Å and 1 Ca at 2.61 Å, where O had 2 B at 1.38 to 1.60 Å and 1 Ca at 2.52 Å, and lies 0.4 Å off the site. At a charge of −1, it has 1 B at 1.76 Å and 1 Ca at 2.55 Å, where O had 2 B at 1.38 to 1.60 Å and 1 Ca at 2.52 Å (of which 1 B is now 2.95 Å away), and lies 0.3 Å off the site, and one B atom has moved 1.1 Å away from the defect's site. At a charge of −2, with one unpaired electron and 61% of the atoms' spin on one B, it has 1 B at 1.88 Å and 2 Ca at 2.51 to 2.65 Å, where O had 2 B at 1.38 to 1.60 Å and 2 Ca at 2.52 to 2.72 Å (of which 1 B is now 3.01 Å away), and lies 0.4 Å off the site, and one B atom has moved 1.1 Å away from the defect's site. At a charge of −3, it has 1 B at 2.22 Å, 2 Ca at 2.46 to 2.50 Å and 1 O at 2.60 Å, where O had 2 B at 1.38 to 1.60 Å, 1 O at 2.41 Å and 1 Ca at 2.52 Å (of which 1 B is now 3.10 Å away), and lies 0.5 Å off the site, and 2 B atoms have moved 0.9 to 1.1 Å away from the defect's site.", "Formation energy, not settled: 2.88 eV with the Fermi level in mid-gap (−0.88 eV at the valence-band top and 0.01 eV at the conduction-band bottom), under the conditions of growth that favour the defect most, with chemical potentials, counted from the elements at 0 K, of −2.62 eV for Cl and −4.20 eV for O, in equilibrium with solid CaB₄O₇ from the Materials Project, solid B₆O from the Materials Project and solid Ca₂B₅O₉Cl from the Materials Project. Where the energy is below zero, the defect would form until it had moved the Fermi level.", "At a charge of −1 the defect can capture a hole from the valence-band top, which frees 5.07 eV. Its luminescence isn't settled, since its levels aren't, so these numbers are only for information. The atoms then move, by 5.0 amu^½ Å in mass-weighted distance, and give 2.34 eV to phonons, so the emission peaks at 2.73 eV. Of that relaxation, 0.31 eV is the correction for the cell's size, mostly for the ions' polarisation beyond it. The motion and its forces are only those within the cell. By the forces that set off that motion, the phonons' mean energy is 101 meV, and so the Huang–Rhys factor is 23. That makes the band 1.14 eV wide at half its height in the cold, and 1.17 eV at 300 K. The two states' parabolas cross 0.80 eV up, which is the classical barrier to capture without light. Any error in HSE06's gap passes into these energies. This capture is at the level (0/−1), 5.07 eV above the valence-band top and 2.45 eV below the conduction-band bottom. That isn't among the levels above, since the state at a charge of 0 misses being stable by 0.05 eV where it comes nearest. In that state, with one unpaired electron and 62% of the atoms' spin on one B, it has 2 B at 1.94 to 2.42 Å and 2 Ca at 2.55 to 2.64 Å, where O had 2 B at 1.38 to 1.60 Å and 2 Ca at 2.52 to 2.72 Å, and lies 0.4 Å off the site.", "At a charge of −3 at least one starting structure didn't settle, or rearranged the whole cell, and is left out.", "These further numbers aren't settled. Another state at a charge of −3 isn't counted, since the whole cell rearranged. If it is counted, then by r²SCAN's own states, at +1, 0, −1, −2 and −3, (−1/−3) lies 1.25 eV below the conduction-band bottom."], "on_the_method": {"known_error": "Twenty donors' levels were 0.15 eV from measured ones on average, but the seven deeper than 0.1 eV were 0.4 off and the worst 1.4; formation energies were 0.5 eV off for Schottky and Frenkel pairs, nearly all in halides, and a like calculation of neutral oxygen vacancies was 0.8 eV off."}}, "run_times": {"this_property": ["Our DFT code, r²SCAN single point (76 atoms, 16 k-points): 23 s on 16 vCPUs (Intel Xeon).", "Our DFT code, HSE06 single point (76 atoms, 8 k-points): 2.4 min on 32 vCPUs (Intel Xeon).", "Our DFT code, r²SCAN single point with band energies (76 atoms, 36 k-points, bands at 4 k-points): 23 s on 16 vCPUs (Intel Xeon).", "Our DFT code, r²SCAN DFPT Γ-point phonons, permittivity and Born charges with their ground state (76 atoms, 16 k-points, further k-points of its own for the field's response): 12 min on 16 vCPUs (Intel Xeon).", "pydefect, finite-size charge corrections, 25 runs: 1 to 4 s each on 4 vCPUs (AMD EPYC), summing to 68 s.", "Its runs, timed or not, include those on the perfect crystal, and any on an element, but not those behind its hull of competing phases."]}}